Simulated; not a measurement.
{"formula": "K2Hg(CN)4", "space_group": "Fd-3m", "property": "the elastic constants, and the bulk, shear and Young's moduli", "method": {"name": "small strains, starting from the crystal as relaxed in optB88-vdW", "program": "VASP 6.6.1", "run_in": "optB88-vdW", "as_run": ["VASP strained the relaxed crystal, in optB88-vdW."], "in_general": "The cell is strained slightly along each independent direction, its atoms are relaxed, and the elastic constants are read from the stresses, in the ground state's own method and magnetic order. The moduli are Hill's means for a dense polycrystal at 0 K. They say how a perfect crystal gives at first, and nothing of when it yields or breaks. Our DFT code, VASP or ABINIT gives the forces and stresses, and our own scripts fit the constants to them. Outside our DFT code they also relax the atoms, and they correct VASP's stress for its cutoff."}, "notes": ["VASP strained the relaxed crystal, in optB88-vdW."], "values": {"bulk_modulus_in_GPa": 19, "shear_modulus_in_GPa": 2, "Young's_modulus_in_GPa": 5}, "structure": {"origin_choice": 2, "cell": {"a": 12.765}, "sites": [["K", "16c", 0, 0, 0], ["Hg", "8b", 0.375, 0.375, 0.375], ["C", "32e", 0.2756, 0.2756, 0.2756], ["N", "32e", 0.2227, 0.2227, 0.2227]], "relaxed_in": "optB88-vdW", "starting_structure": "a calculated one from the Materials Project"}, "notes_on_the_results": {"notes": ["Elastic constants in GPa (atoms relaxed under strains of about 1%): C₁₁ = 22.4, C₁₂ = 16.6, C₄₄ = 1.4.", "A polycrystal, by Hill's mean: bulk modulus 18.6 GPa, shear modulus 1.9 GPa, Young's modulus 5.4 GPa, Poisson's ratio 0.45."]}, "run_times": {"this_calculation": ["The learned potential PET-OMat, finite-difference Hessian to precondition DFT's relaxation, 3 runs (22 atoms): 9 to 13 s each on 4 vCPUs (Intel Xeon), summing to 32 s.", "VASP, optB88-vdW relaxation in a fixed cell for the elastic constants, 3 runs (22 atoms, 4×4×4 k-mesh): from 2.9 min (2 steps) to 20 min (7 steps) on 32 vCPUs, summing to 36 min.", "Together these used 19 vCPU-hours."]}}